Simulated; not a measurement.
{"title": "Diffusion of V through ScAl, by Sc vacancies", "series": ["Guests in ScAl, on the Sc site", "V in intermetallic compounds, on a host atom's site"], "method": "Plane-wave PAW DFT in our DFT code, in a neutral periodic cell of the ideal crystal, of fixed size, at 0 K, with no zero-point energy or spin–orbit coupling. The learned potential PET-OMat-S 1.0 proposed starting structures, and gives none of the values. r²SCAN relaxed them with quicker settings: a 2×2×2 k-mesh, a smearing of 0.2 eV, coarser grids, larger cores for a host's late metals, and plane waves that fade out around 390 eV. r²SCAN's energies are single points at those structures, on a 5×5×5 mesh (interpolated from a coarser one) with that cutoff at 390 eV and a search for lower electronic and magnetic states, and are extrapolated from a smearing of 0.1 eV to none. PBEsol, RPBE and optB86b-vdW gave single points on the coarse mesh, with spin only where r²SCAN has moments and with those structures stretched to each one's own lattice, and take r²SCAN's correction for the mesh.", "search": "The potential found 7 forms and tried 55 paths between them. r²SCAN then made 8 relaxations, screened the saddles that could matter by single points, and made 3 climbing-image elastic bands, from bent starts. No saddle's vibrations were calculated. The search allows one vacancy, within 6.1 Å of the guest, and at most one host atom on a wrong site, so it leaves out clusters of vacancies. This is diffusion through the perfect lattice, while in a real film grain boundaries are often much faster.", "definitions": "The migration barrier is the highest saddle of the lowest path found on which the guest can travel without end, over the defect's lowest form. The pair has to travel as a whole, so the vacancy must also get round the guest, or leave it and come back. A binding energy is positive where the two attract. The activation energies are the highest saddle over the lone guest on its site, with and without the cost of making the vacancy, and hold at low temperature while few guests are paired. But where a vacancy costs less than the binding energy, most guests on these sites are paired in equilibrium, so the one with equilibrium vacancies counts from the pair, and equals the migration barrier. Clusters aren't allowed for. A guest that prefers another sort of site has to pay that difference too. A removed host atom goes to a reservoir at either of two limits. Each is where the host meets that pure element (hexagonal close-packed Sc; face-centred cubic Al) or, if that comes first, where the other element's vacancies cost nothing. Each method has its own limits, which are named as in r²SCAN. These are outer bounds, which ignore antisites, the host's other compounds and any that the guest would form. A relaxation volume is by how much the defect would swell a free crystal, and directions are on the conventional cell's three axes.", "known_errors": "Against measurements, the main method's activation energies with equilibrium vacancies, taken at a pure element's chemical potential or midway between the two and not at these records' narrower limits, were 51% off on average (2.25 eV, and at worst 101% too high, for Mo in MoSi₂) for 10 cases in TiC, ZrC, NbC, NiAl, MoSi₂, TiSi₂, CoSi₂ and TiN, and 9 were too high. That misses our mark for the values. The other functionals erred alike. The cell's size and the search's limits explain a part. The rest, which wasn't tested, is probably that real samples are off stoichiometry, and diffuse by clusters of defects or along boundaries. So diffusion in a real film may be many decades faster. The barrier wasn't checked apart from the other terms. In tests, a final mesh 1.6 times as dense moved 9 barriers by 0.01 eV on average (0.4% of their size, and 0.03 eV at most), and 21 vacancies' formation energies by 0.03 eV on average (1.4% of their size, and 0.13 eV at most). Cells of twice the size moved 14 barriers by 0.09 eV on average (3.0% of their size, and 0.39 eV at most), and 12 vacancies' formation energies by 0.07 eV on average (2.3% of their size, and 0.29 eV at most). VASP in our DFT code's place moved 7 barriers by 0.01 eV on average (0.3% of their size, and 0.02 eV at most), and 4 vacancies' formation energies by 0.01 eV on average (0.3% of their size, and 0.02 eV at most). The search can miss a lower path or form. Of 53 routes that a test searched again, twice as hard and with other potentials, 4 ended with a saddle or a resting form over 0.1 eV lower, and 2 with one that much higher, by up to 23% of the barrier. Binding energies are less sure in proportion. The denser mesh moved 7 of them by 0.03 eV on average (9% of their size, and 0.06 eV at most), and the larger cells moved 10 by 0.04 eV (10%, and 0.14 eV at most).", "doubts": ["Some of these results are doubtful; see the notes after them."], "host": {"name": "ScAl", "structure": "CsCl type", "space_group": "Pm-3m (221)", "r²SCAN lattice constants, Å": [3.371, 3.371, 3.371], "r²SCAN bulk modulus, GPa": 81, "supercell": "108 sites, at least 14.3 Å from their images", "formation energy, eV per atom": {"r²SCAN": -0.49, "PBEsol": -0.47, "RPBE": -0.43, "optB86b-vdW": -0.48}, "r²SCAN mean Bader charges, e": {"Sc": 1.28, "Al": -1.28}, "r²SCAN chemical potentials, in eV from the pure elements'": {"Sc-rich": {"Sc": 0.0, "Al": -0.98}, "Al-rich": {"Sc": -0.98, "Al": 0.0}}}, "values": {"migration barrier, eV": {"r²SCAN": 1.54, "PBEsol": 1.58, "RPBE": 1.33, "optB86b-vdW": 1.5}, "vacancy's formation energy, eV": {"against pure Sc": {"r²SCAN": 1.25, "PBEsol": 1.28, "RPBE": 1.04, "optB86b-vdW": 1.15}, "Sc-rich": {"r²SCAN": 1.25, "PBEsol": 1.28, "RPBE": 1.04, "optB86b-vdW": 1.15}, "Al-rich": {"r²SCAN": 0.26, "PBEsol": 0.35, "RPBE": 0.17, "optB86b-vdW": 0.2}}, "activation energy with equilibrium vacancies, eV": {"Sc-rich": {"r²SCAN": 2.63, "PBEsol": 2.68, "RPBE": 2.2, "optB86b-vdW": 2.47}, "Al-rich": {"r²SCAN": 1.64, "PBEsol": 1.75, "RPBE": 1.34, "optB86b-vdW": 1.52}}, "binding energy of the lowest pair, eV": {"r²SCAN": 0.16, "PBEsol": 0.18, "RPBE": 0.16, "optB86b-vdW": 0.18}, "activation energy at a fixed concentration of vacancies, eV": {"r²SCAN": 1.38, "PBEsol": 1.4, "RPBE": 1.17, "optB86b-vdW": 1.32}, "r²SCAN binding energy of a pair 5.84 Å apart, partly with the quicker settings, eV": -0.12, "the path's highest hop that moves the guest": {"in which": "the guest moves 2.83 Å and an atom of Al moves 2.43 Å", "its top over the lowest pair, eV": {"r²SCAN": 1.46, "PBEsol": 1.54, "RPBE": 1.32, "optB86b-vdW": 1.5}}, "directions": "That barrier is for travel in all three dimensions.", "agreement": "r²SCAN, PBEsol, RPBE and optB86b-vdW put the migration barrier from 1.33 to 1.58 eV, a spread of 16% of r²SCAN's value."}, "rates": {"about": "Each is log₁₀ of a rate in s⁻¹, as ν exp(−E/kT) with that functional's energy. ν is 3.5 THz, the frequency in a sine-shaped well of the limiting hop's r²SCAN height, length and mass. That leaves out the entropy and the number of equivalent hops, which can add two or more decades, and an error of 0.1 eV is 0.75 decades at 400 °C.", "one pair's passages over the highest saddle": {"100 °C": {"r²SCAN": -8.3, "PBEsol": -8.8, "RPBE": -5.4, "optB86b-vdW": -7.7}, "400 °C": {"r²SCAN": 1.0, "PBEsol": 0.7, "RPBE": 2.6, "optB86b-vdW": 1.3}, "800 °C": {"r²SCAN": 5.3, "PBEsol": 5.1, "RPBE": 6.3, "optB86b-vdW": 5.5}}}, "the lowest form, in r²SCAN": {"form": "The guest is on a site of Sc, 0.01 Å from its centre. Empty site: Sc (3.4 Å from the guest).", "guest's nearest atoms' distances, Å": {"Al": [2.75, 2.75, 2.75, 2.75, 2.76, 2.76, 2.76, 2.76], "Sc": [3.28, 3.28, 3.29, 3.29, 3.5]}, "guest's Bader charge, e": 0.18, "guest's Bader volume, Å³": 16.0, "guest's moment, μB": 2.32, "relaxation volume, Å³": -17.9, "atoms around the guest (x y z from it, Å)": "Al -1.55 1.55 -1.65; Al -1.55 -1.56 -1.65; Al 1.56 1.55 -1.65; Al 1.56 -1.56 -1.65; Al -1.43 1.43 1.88; Al -1.43 -1.43 1.87; Al 1.44 1.43 1.87; Al 1.43 -1.43 1.87; Sc -3.28 0.00 0.08; Sc 0.00 3.28 0.08; Sc 0.00 -3.29 0.08; Sc 3.29 0.00 0.08; Sc 0.00 0.00 -3.50"}, "the highest saddle, in r²SCAN": {"on a hop in which": "an atom of Sc moves 3.61 Å", "that atom's nearest atoms' distances, Å": {"Al": [2.72, 2.72, 2.72, 2.72]}, "guest's nearest atoms' distances, Å": {"Al": [2.75, 2.75, 2.76, 2.76, 2.78, 2.78, 2.84, 2.84], "Sc": [3.06, 3.27, 3.44, 3.5, 3.5]}, "guest's Bader charge, e": 0.22, "guest's Bader volume, Å³": 16.0, "guest's moment, μB": 2.36, "relaxation volume, Å³": -8.6, "atoms around the guest (x y z from it, Å)": "Al 1.88 1.41 -1.44; Al 1.88 -1.41 -1.44; Al -1.54 -1.82 1.39; Al -1.54 1.82 1.39; Al 1.45 -1.90 1.41; Al 1.46 1.90 1.41; Al -1.56 -1.52 -1.83; Al -1.56 1.52 -1.83; Sc -0.02 0.00 3.06; Sc -3.26 0.00 -0.12; Sc 0.26 0.00 -3.43"}, "path": {"about": "Energies here are r²SCAN's with the quicker settings, over form A, which is the lowest with the final ones. These hops can be repeated without end, and each round advances the guest by 1.95 Å along [1 1 1] on average.", "forms": {"A": {"energy, eV": 0.0, "form": "The guest is on a site of Sc, 0.01 Å from its centre. Empty site: Sc (3.4 Å from the guest)."}, "B": {"energy, eV": 0.27, "form": "The guest is on a site of Sc, 0.34 Å from its centre. Empty site: Sc (4.4 Å from the guest)."}, "C": {"energy, eV": 0.22, "form": "The guest is on a site of Al, 0.09 Å from its centre. Empty or shared site: Sc (2.8 Å from the guest). An atom of Al (2.8 Å from the guest) stands on a site of Sc."}}, "hops": [{"from": "A", "to": "B", "in which": "an atom of Sc moves 3.61 Å", "top, eV": 1.47}, {"from": "B", "to": "A", "in which": "an atom of Sc moves 3.61 Å", "top, eV": 1.47}, {"from": "A", "to": "C", "in which": "the guest moves 2.83 Å and an atom of Al moves 2.43 Å", "top, eV": 1.45}, {"from": "C", "to": "C", "in which": "an atom of Al moves 2.43 Å and an atom of Al moves 2.42 Å", "top, eV": 1.13}, {"from": "C", "to": "A", "in which": "the guest moves 2.83 Å and an atom of Al moves 2.43 Å", "top, eV": 1.45}]}, "notes_on_the_results": {"doubts": ["With the highest saddle the whole cell distorts (its far half by 0.17 Å), so that energy may depend much on the cell's size.", "A host atom's hop limits the path, and atoms can take wrong sites well under its top. Cycles with two host atoms on wrong sites weren't tried, so the barrier is an upper bound."]}, "run_times": ["r²SCAN relaxation of the perfect supercell, in our DFT code (108 atoms): 83 s on 16 vCPUs (AMD EPYC).", "r²SCAN single points at the full cutoff, on the fine mesh with a search for lower electronic states, and on the coarse mesh, in our DFT code, 6 runs (107 to 108 atoms): 25 to 29 s each on one H100.", "single points in PBEsol, RPBE, optB86b-vdW, in our DFT code, 4 runs (107 to 108 atoms): 11 to 54 s each on one H100.", "relaxations of a reference crystal or molecule in each functional, in our DFT code, 8 runs (1 to 2 atoms): 5 to 22 s each on 8 vCPUs (AMD EPYC, Intel Xeon).", "a search for forms and paths with the learned potential PET-OMat-S 1.0, which only proposes structures (107 atoms): 419 s on 8 vCPUs (AMD EPYC).", "a stretch of the search for the lowest path, which is many r²SCAN relaxations and elastic bands, in our DFT code (107 atoms): 169 s on one H100.", "a search for single sites' forms with the learned potential PET-OMat-S 1.0, which only proposes structures, 2 runs (107 to 108 atoms): 38 to 115 s each on 4 vCPUs (Intel Xeon).", "r²SCAN relaxations of one site, in our DFT code, 2 runs (107 to 108 atoms): 159 to 368 s each on 8 vCPUs (AMD EPYC, AMD EPYC 9755)."]}